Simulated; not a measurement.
{"formula": "LiZn3F8", "space_group": "Cm", "property": "plasma frequency and Fermi velocity", "method": {"name": "r²SCAN", "program": "The DFT code and BoltzTraP2 26.3.1", "known_error": "In our tests on 28 metals, its plasma frequencies missed the measured ones by 13% in the median and were mostly too high, most of all in the magnets Fe and FeSn, at 1.7 and 2.6 times the measured."}, "notes": ["BoltzTraP2 interpolated the bands from 1018 irreducible k-points. The sums over the Fermi surface are at 300 K, without spin–orbit coupling. The plasma frequency is Drude's, unscreened. All electrons are taken to have one mean free path λ, which isn't calculated. Correlations that make electrons heavier are left out.", "These are the figures of the magnetic order that is given, and can change much with that order.", "The remaining notes are on the crystal's structure and ground state.", "Without a U, r²SCAN can turn an insulating oxide or halide with moments into a metal.", "r²SCAN can give a metal moments that are too large, or that the real one lacks, and can choose the wrong order."], "caution": "The crystal's structure or ground state is in some doubt; see the notes after the results.", "structure": {"cell": {"a": 12.945, "b": 3.867, "c": 6.501, "beta": 108.39}, "sites": [["Li", "2a", 0, 0, 0], ["Zn", "2a", 0.0858, 0, 0.5873], ["Zn", "2a", 0.2963, 0, 0.9895], ["Zn", "2a", 0.3901, 0, 0.5984], ["F", "2a", 0.05, 0, 0.2926], ["F", "2a", 0.1291, 0, 0.8997], ["F", "2a", 0.2486, 0, 0.657], ["F", "2a", 0.3293, 0, 0.2937], ["F", "2a", 0.4455, 0, 0.9226], ["F", "2a", 0.5549, 0, 0.5914], ["F", "2a", 0.8124, 0, 0.9842], ["F", "2a", 0.9234, 0, 0.6206]], "relaxed_in": "r²SCAN", "starting_structure": "a calculated one from the Alexandria database"}, "values": {"plasma_frequency_eV": 1.18, "rms_fermi_velocity_1e5_m_per_s": 1.69, "resistivity_times_mean_free_path_1e-16_ohm_m2": 67.7, "lowest_plasma_frequency_eV": 0.33, "highest_plasma_frequency_eV": 1.92, "resistivity_times_mean_free_path_along_best_axis_1e-16_ohm_m2": 26.2, "resistivity_times_mean_free_path_along_worst_axis_1e-16_ohm_m2": 683, "spin_polarisation_of_current_percent": -96}, "ground_state": {"method": "r²SCAN", "program": "dft", "energy_above_hull_meV_per_atom": 55, "magnetic_order": "ferromagnetic", "kind_of_order_is_decided_in_this_method": false}, "notes_on_the_results": {"notes": ["The plasma frequency is 1.92 eV along b, 0.64 at 2° from the normal to the ab plane and 0.33 at 2° from a, with a root mean square of 1.18.", "The resistivity times λ is 26.2 × 10⁻¹⁶ Ω m² along b, 216 at 10° from the normal to the ab plane and 683 at 10° from a, with a harmonic mean of 67.7.", "The mean plasma frequency is 0.17 eV for the majority spin and 1.17 eV for the minority spin, which add in squares. In these sums the two spins have 0.04 and 0.20 states per eV and atom, with root-mean-square velocities of 0.58 and 1.84 × 10⁵ m/s. With one relaxation time, the current's spin polarisation is 96%, in favour of the minority spin.", "The remaining notes are on the crystal's structure and ground state.", "The magnetic order is undecided, since the lowest states are too close to rank with confidence.", "The ground state's Fermi level lies about 0.4 eV below a gap of about 5.2 eV, with 1 hole between them for every 12 atoms."]}, "run_times": {"this_property": ["r²SCAN single point with band energies, 6 runs (12 atoms, 640 k-points, spin-polarised): from 18 s (bands at 144 k-points) to 2.3 min (bands at 320 k-points) on 16 vCPUs, summing to 5.7 min.", "BoltzTraP2, band interpolation and Boltzmann transport, 3 runs (12 atoms, 7 bands): from 3 s (144 irreducible k-points) to 6 s (1,018 irreducible k-points) on 4 vCPUs (Intel Xeon), summing to 12 s.", "Together these used 93 vCPU-minutes."]}}